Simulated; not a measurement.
{"formula": "NiRhCu2", "space_group": "P4mm", "property": "optical response and colour of a metal", "method": {"name": "r²SCAN", "program": "dft", "known_error": "In our tests on 21 metals, its reflectance near 633 nm missed the measured one by 4 percentage points in the median, but by 19 to 28 in copper, TiN and AuAl₂, and in an earlier test by 38 in VN."}, "notes": ["The spectrum is that of independent particles, without local fields or spin–orbit coupling. The free electrons' damping isn't calculated, but taken as 0.1 eV. The transitions between bands are smeared by 0.1 eV, and their lifetimes, which would smooth peaks and dips, are left out.", "A reflectance is a flat surface's at normal incidence, and the colour is that of its mirror reflection in daylight. They and ε are means over polarisations. The film is free-standing and has that mean ε, and the sunlight is AM1.5G. The sphere is far smaller than the wavelength, and a value for a range is a mean over photon energy.", "r²SCAN puts the filled d bands of Cu too high, so any transitions from them begin too low, in a true metal by some tenths of an eV. These are the figures of the magnetic order that is given, and can change much with that order. The plasma energy and colour can be far off if the moments are false.", "The lowest plasmon is taken as the first energy at which ε₁ rises through zero with an ε₂ under 2, or under 5 if that zero is sharp.", "The remaining notes are on the crystal's structure and ground state.", "r²SCAN can give a metal moments that are too large, or that the real one lacks, and can choose the wrong order."], "caution": "The crystal's structure or ground state is in some doubt; see the notes after the results.", "values": {"unscreened_plasma_energy_of_free_electrons_eV": 5.68, "least_unscreened_plasma_energy_over_polarisations_eV": 5.37, "polarisation_of_plasmon_and_onset": "none, as they are those of the mean ε", "lowest_plasmon_eV": null, "interband_onset_eV": null, "reflectance_percent": {"450 nm": 63, "550 nm": 70, "633 nm": 72, "650 nm": 72}, "permittivity_at_633_nm": {"ε1": -17, "ε2": 23}, "interband_ε2": {"0.5 eV": 85, "0.75 eV": 83, "1 eV": 60, "1.25 eV": 48, "1.5 eV": 36, "2 eV": 22, "3 eV": 12, "5 eV": 5.0}, "plasmonic_quality_−ε1/ε2_at_633_nm": 0.73, "colour_CIELAB": {"L*": 87, "a*": -1, "b*": 5, "C*": 5}, "sunlight_absorbed_by_an_opaque_piece_percent": 27, "daylight_through_a_10_nm_film_percent": 20, "width_of_hyperbolic_range_eV": 0.0, "absorption_of_a_small_sphere_in_water_um2_per_um3": {"400 to 700 nm": 14, "700 to 1350 nm": 2.8}, "mean_interband_ε2_from_800_to_2500_nm": 63}, "structure": {"cell": {"a": 2.627, "c": 6.922}, "sites": [["Ni", "1a", 0, 0, 0], ["Rh", "1b", 0.5, 0.5, 0.2486], ["Cu", "1a", 0, 0, 0.5186], ["Cu", "1b", 0.5, 0.5, 0.7602]], "relaxed_in": "r²SCAN", "starting_structure": "a calculated one from the Alexandria database"}, "ground_state": {"method": "r²SCAN", "program": "dft", "energy_above_hull_meV_per_atom": 40, "magnetic_order": "ferromagnetic", "kind_of_order_is_decided_in_this_method": false}, "notes_on_the_results": {"notes": ["The free electrons' plasma energy is 5.68 eV (5.8 across c and 5.4 along c). The mean ε₁ first rises through zero at 9.14 eV, but with an ε₂ of 2.4 that is too damped to count as a plasmon. With such a loss a zero counts only if its width is under a fifth of its energy, and this one's width is more than that energy. The mean ε has no plasmon up to 24 eV.", "The mean ε₂ of the transitions between bands is already over 1 at 0.3 eV, the lowest energy that is looked at, so no onset is given.", "The absorption of a small sphere of it in water has no strong, clear peak between 0.5 and 5 eV, but rises to 99 μm² per μm³ by 5 eV. The sphere's plasmon needs ε₁ near −3.5 and a small ε₂.", "The remaining notes are on the crystal's structure and ground state.", "The magnetic order is undecided, since the lowest states are too close to rank with confidence.", "The ground state leaves out spin–orbit coupling, which is strong on Rh, and can change or remove the moments, and with them the order and any gap."]}, "run_times": {"this_property": ["r²SCAN single point with independent-particle optics (4 atoms, 4,704 k-points, 1,176-point k-mesh for the optics, 66 bands, k·p interpolation between the k-points, spin-polarised): 4.2 min on 4 vCPUs (AMD EPYC)."]}}